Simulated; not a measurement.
{"material": "amorphous Hf₆₇Si₂₆Zr₇ oxide", "family": "amorphous high-κ oxides", "design": {"base": "Hf", "second": "Zr", "second_percent": 7, "third": "Si", "third_percent": 26, "fourth": null, "fourth_percent": 0, "nitrogen": 0}, "nominal_atomic_percent": {"Hf": 22.33, "O": 66.67, "Si": 8.67, "Zr": 2.33}, "method": "One cell of this glass, which learned potentials quenched from the melt and DFT then relaxed. One cell's values scatter about the glass's. Springs kept the hot anions from pairing. So fast a quench leaves more disorder than a real glass has, and the composition may really crystallise or unmix. VASP then calculated the cells in r²SCAN+rVV10 at one k-point, without spin. A cell counts as relaxed if no force is over 0.15 eV/Å. A learned potential proposes how the ions follow a strain or a field, and directions in which it slides are pinned. That can leave one cell's modulus a fifth too high. The moduli are Voigt's averages, an upper bound. Neighbours are counted within 1.32 times the cation's usual distance to its three nearest anions, and their means are over the cations. The mean bond length averages each kind of bond's median. The formation energy is from the elements' crystals and molecules, whose runs had their own cutoff and k-meshes, with no correction. The electrons' responses are plain r²SCAN's. The spectrum is of independent electrons on a finer mesh, with the empty bands raised by HSE06's shift. Tauc's line is fitted where α is 30,000 to 200,000 per cm, and no gap is given where it ends well below the cells' lowest transitions. The index is at 633 nm, from ε∞ in a finite field, with that spectrum's dispersion.", "check_against_measurements": {"summary": "Against measurements on dense films and bulk glasses of oxides and oxynitrides, this method's mean error, and its root-mean-square error in a change, were: density 1% low and 5% (45 cases); Young's modulus 18% low and 21% (29 cases); index 1% high and 3% (34 cases); dielectric constant κ 3% low and 37% (76 cases); Tauc gap 13% low and 23% (31 cases, and 1 with no value). Over amorphous materials of all sorts, they were 1% high and 2% for 50 bond lengths, and 1% high and 13% for 53 coordination numbers. No formation energy or thermal conductivity was compared.", "properties": {"density": {"bar": "met", "least_change_taken_as_resolved": "12%"}, "Young's modulus": {"bar": "missed, with an error in a change of 21% (23% among films), against a bar of 11% and 64% for predicting no change", "least_change_taken_as_resolved": "26%"}, "refractive index": {"bar": "missed, with an error in a change of 4.1% among films, against a bar of 3.5% and 19% for predicting no change", "least_change_taken_as_resolved": "7%"}, "dielectric constant κ": {"bar": "missed, with an error in a change of 37% (45% among films), against a bar of 15% and 90% for predicting no change", "least_change_taken_as_resolved": "57%"}, "Tauc gap": {"bar": "missed, with an error in a change of 23%, against a bar of 9% and 39% for predicting no change", "least_change_taken_as_resolved": "26%"}, "mean bond length": {"bar": "missed, with an error in a change of 2.7% among films, against a bar of 2% and 22% for predicting no change", "least_change_taken_as_resolved": "4%"}, "mean coordination number": {"bar": "missed, with an error in a change of 13% (15% among films), against a bar of 10% and 69% for predicting no change", "least_change_taken_as_resolved": "17%"}}}, "atoms_in_the_cell": {"Hf": 22, "O": 66, "Si": 8, "Zr": 3}, "density_g_per_cm3": 7.168, "youngs_modulus_gpa": 87.594, "mean_coordination": 5.727, "mean_bond_length_angstrom": 2.019, "formation_energy_ev_per_atom": -3.488, "bulk_modulus_gpa": 87.43, "shear_modulus_gpa": 32.855, "failures": [], "structure_from_the_learned_potential": {"cubic_cell_side_angstrom": 10.848, "positions_angstrom": {"Hf": [[1.893, 1.747, 3.742], [7.822, 9.328, 5.989], [10.604, 9.649, 4.346], [7.336, 8.231, 9.139], [1.461, 10.838, 1.145], [3.868, 8.315, 10.402], [3.499, 4.031, 0.562], [9.54, 8.405, 0.815], [8.717, 6.721, 3.974], [0.036, 3.477, 1.539], [9.168, 6.423, 7.343], [1.563, 4.69, 7.97], [3.775, 8.187, 6.832], [5.321, 3.401, 3.241], [10.679, 3.812, 5.388], [10.373, 1.262, 6.936], [4.668, 10.533, 4.174], [6.4, 5.336, 5.782], [6.317, 5.712, 1.276], [0.927, 6.713, 4.995], [5.341, 5.511, 8.59], [5.119, 0.677, 1.196]], "O": [[1.547, 4.779, 1.038], [5.764, 1.409, 3.346], [6.921, 3.614, 1.828], [9.855, 4.99, 0.606], [9.359, 4.962, 8.718], [0.354, 3.238, 3.447], [9.259, 2.382, 0.755], [7.182, 5.845, 3.082], [7.339, 7.807, 1.095], [10.414, 10.249, 0.779], [5.5, 7.37, 9.639], [7.13, 1.087, 0.986], [10.06, 0.947, 8.862], [4.476, 2.559, 1.398], [8.762, 8.45, 7.624], [3.964, 10.116, 6.275], [0.401, 3.141, 7.423], [3.238, 8.686, 8.651], [9.22, 2.498, 5.715], [0.976, 5.784, 9.502], [5.479, 9.583, 0.155], [7.285, 7.622, 5.161], [8.07, 0.613, 6.841], [4.613, 4.985, 2.083], [0.809, 0.097, 3.198], [2.703, 9.19, 1.078], [4.933, 7.527, 1.607], [5.44, 1.256, 7.254], [7.215, 1.069, 9.257], [6.667, 3.386, 4.783], [3.424, 5.238, 8.119], [3.13, 3.405, 3.495], [2.883, 6.665, 0.284], [8.758, 10.379, 4.533], [0.921, 1.952, 5.417], [9.403, 8.242, 2.802], [0.105, 10.394, 6.123], [1.243, 8.286, 3.673], [1.968, 4.649, 5.569], [3.634, 1.358, 5.182], [0.445, 7.382, 0.811], [7.242, 6.489, 8.018], [4.984, 4.779, 10.437], [10.018, 7.812, 5.371], [9.083, 7.144, 10.023], [1.446, 2.027, 1.5], [4.2, 0.914, 10.256], [8.347, 9.556, 10.331], [6.35, 10.573, 5.228], [2.898, 1.244, 7.862], [3.415, 0.385, 2.582], [6.515, 9.692, 7.861], [7.417, 5.259, 10.527], [3.982, 8.614, 4.111], [6.099, 4.239, 7.312], [4.643, 4.91, 4.729], [2.477, 6.047, 3.593], [0.144, 5.648, 6.71], [1.697, 0.509, 10.106], [2.603, 3.057, 9.756], [8.54, 1.954, 3.136], [2.103, 7.487, 6.332], [8.49, 5.381, 5.753], [5.909, 9.856, 2.554], [10.387, 5.503, 4.024], [5.103, 6.744, 6.709]], "Si": [[6.047, 8.716, 1.447], [1.305, 6.197, 0.163], [3.947, 0.846, 6.718], [7.893, 2.319, 1.723], [3.081, 4.761, 4.394], [8.972, 5.476, 10.185], [6.756, 0.502, 7.856], [2.862, 1.446, 9.501]], "Zr": [[8.874, 0.65, 10.317], [2.96, 7.832, 2.665], [7.547, 1.508, 4.803]]}}, "structure_relaxed_by_dft": {"cubic_cell_side_angstrom": 10.829, "positions_angstrom": {"Hf": [[1.884, 1.753, 3.745], [7.831, 9.307, 5.976], [10.573, 9.622, 4.298], [7.322, 8.218, 9.126], [1.464, 10.826, 1.148], [3.872, 8.309, 10.371], [3.474, 4.036, 0.594], [9.511, 8.401, 0.818], [8.695, 6.685, 3.96], [0.026, 3.488, 1.572], [9.166, 6.433, 7.321], [1.565, 4.669, 7.963], [3.791, 8.18, 6.752], [5.325, 3.402, 3.238], [10.633, 3.811, 5.403], [10.361, 1.233, 6.907], [4.651, 10.527, 4.175], [6.407, 5.312, 5.772], [6.284, 5.707, 1.246], [0.927, 6.698, 4.989], [5.354, 5.486, 8.59], [5.113, 0.682, 1.189]], "O": [[1.523, 4.79, 1.057], [5.753, 1.402, 3.344], [6.9, 3.617, 1.808], [9.821, 5.003, 0.627], [9.368, 4.962, 8.695], [0.355, 3.233, 3.473], [9.248, 2.403, 0.724], [7.139, 5.821, 3.082], [7.337, 7.784, 1.115], [10.39, 10.24, 0.785], [5.512, 7.325, 9.671], [7.12, 1.087, 0.986], [10.06, 0.909, 8.835], [4.474, 2.555, 1.396], [8.758, 8.45, 7.623], [3.926, 10.136, 6.249], [0.382, 3.131, 7.405], [3.301, 8.664, 8.594], [9.196, 2.46, 5.695], [0.984, 5.792, 9.485], [5.483, 9.566, 0.147], [7.28, 7.578, 5.181], [8.054, 0.583, 6.821], [4.591, 4.995, 2.094], [0.796, 0.109, 3.188], [2.703, 9.179, 1.066], [4.92, 7.522, 1.608], [5.432, 1.256, 7.228], [7.215, 1.066, 9.236], [6.673, 3.377, 4.77], [3.43, 5.189, 8.125], [3.112, 3.411, 3.455], [2.881, 6.662, 0.298], [8.727, 10.37, 4.495], [0.916, 1.928, 5.427], [9.384, 8.235, 2.812], [0.077, 10.335, 6.088], [1.249, 8.276, 3.666], [1.959, 4.625, 5.563], [3.631, 1.405, 5.162], [0.438, 7.386, 0.821], [7.239, 6.481, 7.99], [4.97, 4.768, 10.446], [9.984, 7.793, 5.358], [9.059, 7.138, 10.007], [1.434, 2.046, 1.497], [4.186, 0.904, 10.229], [8.311, 9.542, 10.327], [6.335, 10.522, 5.215], [2.885, 1.285, 7.846], [3.388, 0.383, 2.578], [6.489, 9.663, 7.843], [7.395, 5.238, 10.478], [3.979, 8.584, 4.155], [6.118, 4.217, 7.311], [4.633, 4.87, 4.744], [2.483, 6.046, 3.603], [0.147, 5.637, 6.693], [1.681, 0.513, 10.088], [2.581, 3.068, 9.756], [8.542, 1.977, 3.111], [2.105, 7.444, 6.34], [8.505, 5.348, 5.733], [5.878, 9.846, 2.553], [10.374, 5.501, 3.991], [5.094, 6.708, 6.716]], "Si": [[6.044, 8.703, 1.449], [1.3, 6.201, 0.169], [3.929, 0.882, 6.698], [7.887, 2.332, 1.696], [3.073, 4.743, 4.39], [8.956, 5.465, 10.162], [6.738, 0.494, 7.842], [2.845, 1.458, 9.49]], "Zr": [[8.876, 0.65, 10.298], [2.967, 7.819, 2.663], [7.547, 1.485, 4.776]]}}, "run_times": ["melt and quench on the learned potential PET-MAD-S 1.6, 6 runs (99 to 102 atoms): 4,105 to 4,655 s each on 4 vCPUs (Intel Xeon).", "r²SCAN+rVV10 relaxation in VASP, 6 runs (99 to 102 atoms): 333 to 1,323 s each on 16 vCPUs (AMD EPYC, Intel Xeon).", "r²SCAN response to a field in VASP, 4 runs (99 to 102 atoms): 865 to 2,069 s each on 16 vCPUs (AMD EPYC, Intel Xeon).", "r²SCAN+rVV10 force constants in VASP, 4 runs (99 to 102 atoms): 482 to 762 s each on 16 vCPUs (AMD EPYC, Intel Xeon).", "r²SCAN+rVV10 elastic constants in VASP, 6 runs (99 to 102 atoms): 737 to 1,438 s each on 16 vCPUs (AMD EPYC, Intel Xeon).", "HSE06 levels in VASP, 4 runs (99 to 102 atoms): 147 to 287 s each on 16 vCPUs (AMD EPYC, Intel Xeon).", "r²SCAN optical spectrum in VASP, 4 runs (99 to 102 atoms): 454 to 1,005 s each on 16 vCPUs (AMD EPYC, Intel Xeon).", "r²SCAN response to a field in VASP (again, by damped steps, as the Born charges had missed their sum rule) (99 atoms): 2,110 s on 16 vCPUs (Intel Xeon)."]}